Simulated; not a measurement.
{"material": "amorphous Si₄₁N₃₀B₂₉ at 2.800 g/cm³", "nominal_atomic_percent": {"B": 29.0, "N": 30.0, "Si": 41.0}, "how_its_cells_were_made": "Learned potentials (NEPs) cooled 6 melts of about 100 atoms (starting temperature 3200 to 3600 K) at 6.9 to 31 K/ps, at the stated density. Of several coolings of each, the amorphous one of lowest energy was annealed by the learned potential PET-MAD. The amorphous ones were 6 from NEP89. VASP, in r²SCAN+rVV10 without spin, then relaxed each glass's atoms at 0 K. Springs hindered gas molecules from forming while it was hot. The density is an input. So fast a quench leaves far more dangling bonds than a real film has, and the composition may really crystallise or unmix.", "cell": "Number 6 of 6. One cell's values scatter about the glass's.", "atoms_in_the_cell": {"B": 29, "N": 31, "Si": 42}, "structure": {"method": "A learned potential's quench, last relaxed in r²SCAN+rVV10 by our DFT code.", "cubic_cell_side_angstrom": 10.456, "positions_angstrom": {"B": [[3.58, 9.47, 2.84], [7.6, 7.55, 2.32], [4.94, 9.2, 1.55], [9.56, 7.62, 4.23], [0.42, 2.71, 3.72], [5.12, 8.35, 3.1], [0.51, 6.0, 7.16], [4.27, 2.24, 2.24], [3.94, 2.98, 8.81], [6.46, 5.48, 9.95], [3.13, 8.73, 5.95], [1.93, 2.8, 0.61], [7.21, 8.26, 4.89], [10.36, 10.08, 5.81], [8.78, 5.42, 7.2], [3.86, 8.63, 8.79], [4.45, 8.24, 10.38], [3.01, 0.5, 3.24], [9.08, 5.1, 0.47], [3.53, 2.26, 10.34], [2.28, 8.15, 2.54], [8.96, 1.0, 7.14], [9.83, 1.79, 8.34], [9.37, 7.85, 6.42], [7.36, 3.48, 6.48], [3.66, 7.68, 7.33], [8.58, 5.97, 3.27], [4.42, 5.29, 2.05], [6.26, 7.87, 7.27]], "N": [[8.13, 4.69, 6.12], [7.33, 2.04, 0.74], [7.1, 3.53, 3.0], [9.8, 0.92, 5.98], [9.59, 6.58, 7.04], [4.57, 2.02, 0.89], [0.74, 9.97, 4.66], [6.21, 8.45, 5.88], [7.28, 6.13, 2.77], [9.22, 2.37, 9.53], [9.43, 4.05, 1.4], [9.89, 9.29, 1.5], [5.69, 0.32, 4.62], [6.77, 8.44, 8.51], [7.15, 2.44, 5.49], [6.9, 3.16, 7.86], [8.56, 7.93, 5.18], [0.49, 7.35, 4.59], [7.55, 7.93, 0.86], [9.76, 7.9, 9.52], [5.92, 0.74, 9.24], [7.67, 0.29, 7.13], [6.8, 8.54, 3.42], [7.62, 4.68, 0.05], [9.53, 3.08, 4.41], [10.1, 9.0, 6.79], [9.16, 4.63, 8.35], [5.97, 10.28, 1.6], [8.19, 0.79, 3.28], [8.34, 10.23, 9.88], [9.18, 7.31, 2.86]], "Si": [[1.93, 4.01, 4.04], [1.99, 5.77, 9.95], [5.51, 1.99, 8.08], [3.7, 3.26, 5.42], [0.34, 8.77, 8.4], [4.42, 1.57, 4.04], [6.37, 7.55, 10.07], [5.17, 5.02, 5.37], [0.51, 3.32, 1.82], [8.08, 3.56, 9.05], [7.96, 2.38, 4.0], [5.94, 1.11, 0.47], [0.96, 0.51, 8.67], [4.79, 9.12, 4.98], [1.93, 7.11, 8.13], [3.01, 10.08, 7.52], [3.77, 6.84, 3.1], [8.87, 8.81, 0.2], [9.27, 4.79, 4.76], [7.73, 3.52, 1.43], [9.7, 0.4, 2.17], [7.16, 10.13, 8.65], [3.1, 3.82, 2.06], [4.06, 6.26, 0.35], [6.43, 1.03, 6.15], [2.96, 9.23, 0.91], [8.77, 1.23, 0.21], [2.1, 0.79, 0.15], [0.23, 3.9, 7.71], [0.31, 2.37, 5.8], [6.75, 10.31, 3.13], [0.31, 7.82, 1.94], [3.32, 6.56, 5.53], [1.74, 8.57, 4.48], [5.19, 6.21, 7.32], [10.35, 6.55, 0.02], [2.0, 3.59, 9.22], [4.85, 4.79, 9.08], [6.03, 4.98, 3.16], [2.83, 2.08, 7.19], [1.0, 5.78, 5.13], [1.06, 0.79, 3.49]]}}, "density": {"method": "It's an input.", "g_per_cm3": 2.8}, "pressure": {"method": "The static pressure at that density, in r²SCAN+rVV10 by our DFT code.", "known_error": "It was within 1.5 GPa of VASP's in 19 films. It depends on the quench, and isn't a prediction of a deposited film's stress.", "gpa": 4.0}, "thermal_conductivity": {"method": "Calculated by the harmonic theory of Allen and Feldman, in r²SCAN+rVV10 without spin, by our plane-wave PAW DFT code. That relaxed the cell's atoms again at its volume, to 0.003 eV/Å, and found its force constants by perturbation theory, at 500 eV and the k-point (¼, ¼, ¼). They were interpolated to 4×4×4 wavevectors. The long-ranged forces of the Born charges are left out in this cell, where the filled and empty levels at that k-point, which may be a defect's, lie within 0.5 eV, and the levels there are smeared by 0.05 eV. A mode's diffusivity sums its couplings to the others by the heat flux, and we gave that sum's delta function a Gaussian's standard deviation of 1.6 meV, which is four spacings of the lower half of the modes. The modes have Bose–Einstein statistics, and the structure is frozen at every temperature. Anharmonicity, the long free paths of sound waves, any electrons' heat and a film's interfaces are left out.", "known_error": "It failed its check, and can read far too low. For 17 films of silicon nitride, silicon and carbon at room temperature, it gave a median 0.7 of the measured value, and 0.4 to 1.0 for eight in ten. It told them apart no better than one constant does. Hydrogenated silicon came out at a third of the measured value, and a bulk diamond-like carbon at under a tenth. Three carbon films read 0.8 to 1.5 at room temperature, and 0.4 to 0.9 at 100 K.", "cautions": ["Some of these results are doubtful; see the notes after them."], "at_300_k_w_per_m_k": 1.01, "along_x_y_and_z_at_300_k_w_per_m_k": [0.9, 1.06, 1.06], "by_temperature_w_per_m_k": {"100 K": 0.445, "150 K": 0.67, "200 K": 0.826, "250 K": 0.933, "300 K": 1.01, "400 K": 1.1, "500 K": 1.15, "600 K": 1.18}, "notes_on_the_results": {"cautions": ["In this cell, halving or doubling the Gaussian changes the value at 100 K by 16%."]}}, "run_times": ["r²SCAN+rVV10 relaxation, perturbation theory and Allen–Feldman sums in our DFT code (102 atoms): 388 s on 16 vCPUs (AMD EPYC)."]}